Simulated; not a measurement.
{"formula": "FeNi3", "space_group": "Pmmm", "property": "relaxed structure and formation energy", "method": {"name": "r²SCAN", "program": "dft", "known_error": "On magnetic metals in our tests, it missed measured formation enthalpies by 0.08 eV per atom and volumes by 2% on average. Its competing phases and elements may have used one too. Put on one zero, their energies agreed within 0.13 meV per atom in nine of ten, but about one magnetic run in fifty ended in another state."}, "notes": ["A learned potential took the relaxation's first steps, and DFT finished it. No distortion of lower symmetry was looked for, except any that an order of spins or orbitals brings, so the crystal may be unstable against one.", "The hull is built from a list of measured and predicted phases of these elements, in the same method. Most of those were relaxed by a learned potential and then loosely by DFT, which in a few left the potential's cell as it was.", "In our tests the cohesive energies of 22 transition metals missed by 0.4 eV per atom on average, and a compound carries its elements' errors in proportion.", "The states at the Fermi level are averaged over about 0.1 eV.", "A label such as Ni1 counts that element's sites, in the structure's order.", "The formation energy is relative to ferromagnetic bcc Fe and ferromagnetic fcc Ni.", "r²SCAN puts the magnetic metals Cr, Fe and Co too low in energy beside many of their compounds, so one that has been made can seem unstable, most of all where that element is among its competing phases. In our tests, the formation energies of CoSb, Co₂P, Zr₂Co, HfCo₂, FeGe, FeSi and Cr₃Si lay about 0.1 to 0.2 eV per atom above measured ones, but those of Pt's alloys with Cr or Fe (CrPt₃, FePt, FePt₃ and Fe₃Pt) lay about as far below.", "r²SCAN can give a metal moments that are too large, or that the real one lacks, and can choose the wrong order."], "structure": {"cell": {"a": 2.484, "b": 3.499, "c": 4.991}, "sites": [["Fe", "1a", 0, 0, 0], ["Ni", "1c", 0, 0, 0.5], ["Ni", "2t", 0.5, 0.5, 0.2561]], "relaxed_in": "r²SCAN", "before_relaxation": {"source": "a calculated one from the Alexandria database", "space_group": "Pmmm", "cell": {"a": 2.5, "b": 3.539, "c": 5.02}, "sites": [["Fe", "1a", 0, 0, 0], ["Ni", "1c", 0, 0, 0.5], ["Ni", "2t", 0.5, 0.5, 0.2532]]}}, "values": {"formation_energy_eV_per_atom": -0.074, "energy_above_hull_meV_per_atom": 57, "cohesive_energy_eV_per_atom": 4.73, "band_gap_eV": 0.0, "states_at_fermi_level_per_eV_per_atom": 0.74, "unenhanced_sommerfeld_coefficient_mJ_per_K2_per_mol_of_atoms": 1.75, "density_g_per_cm3": 8.88, "volume_Å3_per_atom": 10.84, "magnetic_order": "ferromagnetic", "kind_of_order_is_decided_in_this_method": true, "net_moment_μB_per_formula_unit": 5.03, "dimensions_of_bonding": 3, "is_polar": false, "nearest_neighbours_Å": {"Ni–Ni": 2.43, "Fe–Fe": 2.48}, "neighbours": {"Fe": "2 Fe at 2.48 Å and 10 Ni at 2.50 Å [cuboctahedron]", "Ni1": "10 Ni (8 at 2.47 and 2 at 2.48 Å) and 2 Fe at 2.50 Å [cuboctahedron]", "Ni2": "8 Ni at 2.43 to 2.56 Å and 4 Fe at 2.50 Å [cuboctahedron]"}, "lowest_mixture_of_other_formulas": [{"formula": "Fe3Ni7", "space_group": "C2/m", "share_of_atoms": 0.625, "formation_energy_eV_per_atom": -0.11, "structure_is_from": "Alexandria"}, {"formula": "FeNi5", "space_group": "Cmmm", "share_of_atoms": 0.375, "formation_energy_eV_per_atom": -0.085, "structure_is_from": "Alexandria"}], "energy_above_that_mixture_meV_per_atom": 28}, "measured": ["Measured on Ni3Fe (Cu3Au type, Pm-3m): saturation moment per atom 1.2 μB (0 K, ordered state).", "Measured on Ni3Fe (Cu3Au type, Pm-3m): saturation moment per atom 1.2 μB (ordered, approximate).", "Measured on FeNi3 (Pm-3m): volume 11.14 Å³/atom (diffraction)."], "notes_on_the_results": {"notes": ["The crystal lies 57 meV per atom above another structure of this formula, a measured one (COD 9013941) in space group Pm-3m. That structure has a formation energy of −0.130 eV per atom and 10.8 Å³ per atom, and is listed with 4 atoms in its primitive cell. On its own mesh of k-points, that structure's gap is zero in r²SCAN."]}, "run_times": {"relaxation_and_ground_state": ["The learned potential PET-OMat, first guess at the structure, which DFT may not use (4 atoms): 9 s on 4 vCPUs (AMD EPYC).", "r²SCAN single point, 13 runs: from 7 s (4 atoms, 210 k-points, spin-polarised) to 25 s (8 atoms, 504 k-points, spin-polarised, light settings) on 4 vCPUs (AMD EPYC), summing to 3.2 min.", "r²SCAN single point, 4 runs (spin-polarised): from 9 s (16 atoms, 252 k-points, light settings) to 32 s (16 atoms, 528 k-points) on 16 vCPUs (AMD EPYC), summing to 72 s.", "r²SCAN relaxation, 7 runs (spin-polarised): from 8 s (4 atoms, 880 k-points, 5 steps) to 49 s (16 atoms, 528 k-points, 5 steps) on 16 vCPUs (AMD EPYC), summing to 2.7 min.", "r²SCAN single point (4 atoms, 1,008 k-points, spin-polarised, light settings): 65 s on 4 vCPUs (AMD EPYC).", "r²SCAN single point with band energies (4 atoms, 4,788 k-points, bands at 767 k-points, spin-polarised): 16 s on 16 vCPUs (AMD EPYC).", "Together these used 84 vCPU-minutes."]}}